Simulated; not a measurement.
{"formula": "Ag2CuVTe4", "space_group": "P-42m", "property": "Seebeck coefficient against doping and temperature", "of": {"carriers": "electrons"}, "method": {"name": "Boltzmann equation at a constant relaxation time, on HSE06's bands with spin–orbit coupling, as our own script fitted them to its levels and r²SCAN's", "program": "The DFT code and BoltzTraP2 26.3.1", "known_error": "In our tests on 16 doped crystals with gaps under 1 eV in r²SCAN, it missed 66 measured coefficients by 20 μV/K in the median, and nine in ten by under 70."}, "notes": ["BoltzTraP2 interpolated the bands from 360 k-points that symmetry leaves distinct, and misses further points near the edges by about 4 meV.", "Each mass is that of one parabolic band with as many electrons and the same conductivity or Seebeck coefficient. Those are of the electrons alone, and count the undoped crystal's own among them.", "The values without an axis are for grains of all orientations side by side.", "While one sign of carrier conducts, the coefficient depends on how the relaxation time changes with energy, and not on its length. The second set of values has scattering in proportion to the density of states, which in doped crystals missed measurements by more, nearly always falling short, and sometimes had the wrong sign.", "Doping only moves the Fermi level in the static crystal's bands, which is crude at 10²¹ per cm³. Phonon drag and polarons are left out, and whether the crystal can be so doped or so heated isn't calculated.", "The remaining notes are on the crystal's structure and ground state.", "r²SCAN+rVV10 puts Cu's and Ag's filled d levels too high, so such a compound's gap is typically 0.6 to 1.1 eV too narrow, and can close."], "caution": "Some of these results are doubtful; see the notes after them.", "values": {"seebeck_coefficient_microvolt_per_K": null}, "structure": {"cell": {"a": 6.275, "c": 5.911}, "sites": [["Ag", "2e", 0.5, 0, 0], ["Cu", "1b", 0.5, 0.5, 0.5], ["V", "1d", 0.5, 0.5, 0], ["Te", "4n", 0.2643, 0.2643, 0.2625]], "relaxed_in": "r²SCAN+rVV10", "starting_structure": "a calculated one, made by putting other elements into a structure from the Materials Project or the Crystallography Open Database and relaxing it with the learned potential PET-OMat"}, "ground_state": {"method": "r²SCAN+rVV10", "program": "dft", "energy_above_hull_meV_per_atom": 63, "magnetic_order": "none"}, "notes_on_the_results": {"notes": ["The fit to HSE06's levels misses by more than our check allows. So the figures are only a guide, and aren't counted as this crystal's values.", "The bands are r²SCAN's, corrected by a fit to HSE06's own levels at 62 k-points. Near the edges the fit misses a point that is left out of it by about 47 meV, on average.", "The bands have a gap of 1.05 eV, against a gap of 0.57 eV in r²SCAN with spin–orbit coupling.", "Within 0.3 eV of their bottom, the conduction bands have minima at R (2 valleys), at M (one valley, 0.02 eV higher), at a point near k = (0.5, 0, 0.1) (4 valleys, in one spin–orbit branch, 0.09 eV higher), at X (2 valleys, in one spin–orbit branch, 0.12 eV higher) and further off at other points. Here k is in the reciprocal axes of the conventional cell. Near the conduction band's bottom the fit misses one of HSE06's own levels by 151 meV, so a valley there may be only the fit's, and the electrons' masses and coefficients may be well off. Valleys with a barrier of under 15 meV between them count as one. Where the coupling parts the spins, a valley that is named for a point may lie beside it.", "The undoped crystal's own electrons and holes change the coefficient by 10 μV/K or more up to 10¹⁸ per cm³ at 900 K, and the second set's often at heavier doping and lower temperature too. Those values hang on the gap, and on giving electrons and holes the same relaxation time.", "The undoped values hang on the gap, and the coefficient above all on the assumption that electrons and holes have the same relaxation time. At 600 K they hold only for a perfect crystal, since a real one's defects can outnumber so few carriers. At 600 K the coefficient can be tens of μV/K off, since the sums count no state over 18 kT from the Fermi level. At 300 K the gap is too wide for the sums to give them.", "The highest power factor is sought among the dopings of 10¹⁷ to 10²¹ per cm³ that give the coefficient the carriers' own sign, and leave the Fermi level within 0.5 eV of the gap. At 600 and 900 K it is still rising at one of those limits.", "The remaining notes are on the crystal's structure and ground state.", "The crystal's relaxation began in space group Cmm2 with 8 atoms in the primitive cell, and ended within 0.03 Å of the higher symmetry of space group P-42m."]}, "run_times": {"this_property": ["r²SCAN single point, 2 runs (8 atoms): 11 s (36 k-points) and 19 s (180 k-points) on 4 vCPUs (AMD EPYC).", "r²SCAN single point with band energies (8 atoms, 96 k-points, bands at 110 k-points): 19 s on 16 vCPUs (AMD EPYC).", "r²SCAN single point with band energies, 2 runs (8 atoms, 96 k-points): 13 s (bands at 12 k-points) and 27 s (bands at 44 k-points) on 4 vCPUs (AMD EPYC).", "r²SCAN+SOC single point with band energies, 9 runs (8 atoms, 96 k-points): from 13 s (bands at 4 k-points) to 85 s (bands at 92 k-points) on 16 vCPUs, summing to 6.9 min.", "Gaussian-process model of a hybrid's correction to the bands, 5 runs: 2 to 5 s each on 4 vCPUs (AMD EPYC), summing to 17 s.", "HSE06+SOC single point with band energies, 5 runs (8 atoms, 3×3×3 k-mesh, light settings): from 2.1 min (bands at 9 k-points) to 8.4 min (bands at 12 k-points) on 16 vCPUs, summing to 28 min.", "BoltzTraP2, band interpolation and Boltzmann transport (8 atoms, 16 bands, 360 irreducible k-points): 20 s on 4 vCPUs (AMD EPYC).", "BoltzTraP2, band interpolation and search for valleys (8 atoms, 16 bands, 360 irreducible k-points): 15 s on 4 vCPUs (AMD EPYC).", "Together these used 9.5 vCPU-hours."]}}